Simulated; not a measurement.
{"formula": "RbCd4AsP2", "space_group": "R-3m", "property": "band gap under pressure", "method": {"name": "r²SCAN+rVV10, from cells of slightly less and more volume with the shape and atoms relaxed, at 0 K", "program": "dft", "known_error": "In our tests of r²SCAN on nine mostly stiff crystals without moments, the gap's dE/d ln V was on average 1.0 eV from the measured one and its dE/dP 7 meV per GPa, though a soft crystal's error per GPa can be many times that."}, "caution": "The crystal's structure or ground state is in some doubt; see the notes after the results.", "values": {"gap_slope_with_pressure_meV_per_GPa": 29.7, "gap_slope_with_log_volume_eV": -1.3, "least_direct_gap_slope_with_log_volume_eV": -1.3, "hydrostatic_bulk_modulus_GPa": 44.0}, "structure": {"cell": {"a": 4.386, "c": 36.747}, "sites": [["Rb", "3a", 0, 0, 0], ["Cd", "6c", 0, 0, 0.1989], ["Cd", "6c", 0, 0, 0.4105], ["As", "3b", 0, 0, 0.5], ["P", "6c", 0, 0, 0.2689]], "relaxed_in": "r²SCAN+rVV10", "starting_structure": "a calculated one from the Open Quantum Materials Database"}, "ground_state": {"method": "r²SCAN+rVV10", "program": "dft", "energy_above_hull_meV_per_atom": 0, "band_gap_eV": 0.26, "magnetic_order": "none"}, "notes_on_the_results": {"notes": ["With 1% less and more volume (steps of 0.01 in ln V), and the shape and atoms relaxed, the pressure changes by +0.45 and −0.43 GPa, which is a bulk modulus of 44.0 GPa. Each 1% of volume changes a by 0.24% and c by 0.52%.", "The r²SCAN+rVV10 gap changes by +13 meV when squeezed and by −13 meV when stretched, so dE/d ln V is −1.30 eV and dE/dP is 29.7 meV per GPa.", "The gap stays direct, so the least direct gap has nearly the same slope.", "The remaining notes are on the crystal's structure and ground state.", "In r²SCAN+rVV10, a gap as narrow as this crystal's is often half the real one, or less."]}, "run_times": {"this_property": ["r²SCAN+rVV10 relaxation in a fixed cell, 5 runs (8 atoms, 196 k-points): from 6 s (1 step) to 13 s (4 steps) on 16 vCPUs (Intel Xeon), summing to 51 s.", "r²SCAN+rVV10 single point with band energies, 3 runs (8 atoms, 98 k-points, bands at 88 k-points): 7 to 9 s each on 16 vCPUs (Intel Xeon), summing to 24 s.", "Together these used 20 vCPU-minutes."]}}